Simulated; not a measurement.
{"formula": "WRu2Pt", "space_group": "P4/mmm", "property": "Bader charges", "method": {"name": "r²SCAN, with Bader's analysis of the density", "program": "our DFT code", "known_error": "In our tests on over 100 crystals, our DFT code's and VASP's mean charges of an element differed by 0.01 e in the median, and by about 0.3 e at most, in perchlorates, where our DFT code's match a calculation with all the electrons."}, "notes": ["A Bader charge is not an oxidation state: in a salt it's usually smaller, and in an alloy it also counts how the atoms share the space.", "Our own script averages the atoms' charges, and gives any maximum of the density on a bond between two like atoms of a non-metal or metalloid to those atoms.", "Electrons between the atoms, as in an electride, count as an atom's unless the density has a maximum there.", "The values leave out spin–orbit coupling."], "values": {"mean_charges_e": {"W": 1.1, "Ru": -0.12, "Pt": -0.86}, "mean_basin_volumes_Å3": {"W": 12.9, "Ru": 14.0, "Pt": 16.5}}, "structure": {"cell": {"a": 3.9, "c": 3.777}, "sites": [["W", "1a", 0, 0, 0], ["Ru", "2e", 0, 0.5, 0.5], ["Pt", "1c", 0.5, 0.5, 0]], "relaxed_in": "r²SCAN", "starting_structure": "a calculated one from the Alexandria database"}, "ground_state": {"method": "r²SCAN", "program": "our DFT code", "energy_above_hull_meV_per_atom": 69, "magnetic_order": "none"}, "notes_on_the_results": {"notes": ["The remaining notes are on the crystal's structure and ground state.", "The crystal lies 69 meV per atom above another structure of this formula, one from our own calculations in space group Cmcm."]}, "run_times": {"this_property": ["Our DFT code, r²SCAN single point with Bader charges (4 atoms, 3,456 k-points): 9 s on 4 vCPUs (AMD EPYC)."]}}